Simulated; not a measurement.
{"film": "amorphous InGaZnO₄ of low density (4.75 g/cm³)", "defect": "a proton", "series": "Protons in whole cells of amorphous In–Ga–Zn oxides, from film to film", "method": "Plane-wave PAW DFT in our DFT code, at the one k-point (¼, ¼, ¼) and at the film's own fixed lattice. r²SCAN found the structures, with the middle of a smooth cutoff at 330 eV in the searches and then at 540 eV. HSE06, DD-PBE0 and HISS are single points at those structures, at 510 eV. DD-PBE0 has 1/ε∞ = 0.337 of exact exchange, by the film's calculated ε∞, and HISS is a double range-separated hybrid. An even number of electrons was relaxed without spin, and then tested for a lower magnetic state in r²SCAN, but not in the hybrids. \"HSE06, relaxed\" has each structure converged again in HSE06. The search alone was at the k-point (½, ½, ½). A site is named by the metals about its O in the perfect film. The proton was relaxed from three starts on every O, and from more on the lower ones, with no anneal of the film. The hydride was relaxed in holes throughout the cell, and again about the lowest. A minimum or a hop wasn't kept if its atoms that move over 0.5 Å are 20 or more, and form a chain across the cell, and so join their own images. A glass can relax for good when it's disturbed. So at low or limiting minima the defect was undone and the film relaxed, and any gain of over 0.05 eV was added back there, and at each minimum that is nearer to that film than to the first. That test can miss a gain, so a low site may still owe some of its depth to one. It can also find a gain that a form hadn't taken, which puts that form too high. At −1, H was also searched throughout the cell as a hydroxyl beside two electrons that metals trap, mostly by drawing two metals together as the O between them made way. That search was at (¼, ¼, ¼), and passed over any form whose undoing left the glass itself lower. Each such form has its own correction for images. It had no hops, so how fast it arises is unknown. Hops between those minima were then tried in rounds, the likeliest to carry the flow first, by nudged elastic bands or from guessed saddles, and each saddle was converged and relaxed down both sides. It gets the lesser of their gains, and lies no lower than either. A converged elastic band also joins its own ends, at its top, and a low one that failed to was run longer, with twice the images. A band can step over a narrow saddle or a gain, or pass through a minimum or a hop that spans the cell, and so may join its ends too low. The search paired only minima whose O lie within 3.5 Å in the perfect film, and tried at most two hops between two O. But the film can shift two O together, so a last stage also allowed pairs whose O lie further apart, and any hop that was guessed to be low. It tried those that were likely to lower the way across, in up to six rounds. The long-range barrier is the top of the lowest way that was found from a site to its own periodic image, over the cell's lowest site, without the zero-point energy. The diffusivity D is that of one defect in equilibrium on the whole periodic network, as the mean of three axes. The search aims at the lowest way in any direction, so D is often that of one channel, which repeats from cell to cell. Rates are from harmonic transition-state theory with quantum modes and no thermal expansion, times Skodje and Truhlar's tunnelling factor for a parabolic barrier. A prefactor is one saddle's rate divided by exp(−barrier/kT), so it includes the zero-point energy, which the barrier leaves out. Every method's rate has r²SCAN's prefactor, in which any other mode within 15 cm⁻¹ of zero counts as 15. The modes are the whole cell's, at the search's settings. A site's share of the time includes its vibrations' free energy, and a rate from the lowest site counts only for that site's share. Only the sites and saddles that matter most were converged at 540 eV, and have their own hybrids and modes. The rest keep the search's energies, moved as those moved on average, though a hybrid can reorder them by a few tenths of an eV. A linear fit of ours, of the hybrids' energies to interatomic distances, then picked any further minima of charge +1 that a hybrid might put under the lowest, and up to three of those were converged too. One was passed over if it lay in another relaxed film, or if its own or a neighbour's undoing showed a gain in r²SCAN, or by that fit one of over half its depth in a hybrid. No value is the fit's. It also picked saddles to converge, where their assumed heights made a hybrid's way across seem too low or too high. A step's free energy is never taken as lower than that of either end. Where unconverged minima more than halved D in that way, the weightiest were converged too. A missed hop would make D too low, and a missed deeper site too high. A real film also has rarer and deeper sites than one cell, and other defects that trap, so fewer defects should move more slowly there. A formation energy has the Fermi level at the same method's conduction edge, with the atoms at rest, counts O from ½O₂ and H from ½H₂, and has Kumagai and Oba's correction for a charge's images, as the mean over the cell's converged structures at that charge. The level is the Fermi level at which the lowest forms that were found at the two charges tie, wherever they lie in the cell. It's counted from that edge, so one in the gap is negative. D at the edge is for the Fermi level at the conduction edge, if the proton freely becomes the cell's lowest hydride or, where that was searched, its lowest hydroxyl beside two trapped electrons, which are assumed not to move. It counts H's own three modes in each. A hydride can in fact hop, which may raise it by several decades where the (+1/−1) level is in the gap, while a lower form at −1 would lower it. In, Ga and Zn count as bonded to O within 2.65, 2.35 and 2.5 Å, and to H within 2.45, 2.2 and 2.25. A bond to O is broken or made if it passes that by 0.15 Å on both sides.", "film's_making": "The film is modelled by 8 cubic, periodic and stoichiometric cells of 168 atoms, with no surface and no hydrogen of their own. A learned potential cooled each from a melt, at 10 K/ps from 1,900 to 700 K, in a swollen box that it then released, which left it less dense, with wider voids. r²SCAN relaxed the cells to zero pressure, though a cube keeps a shear stress of about 1 GPa, and aged them: it put a vacancy (neutral, and +2) or a proton at each O, or a hydride beside each metal atom, relaxed, undid that and relaxed again, and kept any form that was over 0.04 eV lower with no O–O or metal–metal bond. A wider search can still find lower ones. A sputtered or ALD film isn't made so, and its structure may differ.", "known_errors": "In six cells of different compositions, r²SCAN's search went on with more starts at every O and about 70% more hops, but within its limits on which minima it pairs. That moved the barrier by at most 0.04 eV (3%), and D at 300 °C by at most 0.4 of a decade. An anneal by a learned potential, of 32 ps at up to 900 K, then led to a deeper site in two, by 0.12 and 0.18 eV (9 and 15% of the barrier, and about a decade in D), or in all six, by up to 0.5, if changes that span the cell count. In 14 cells the lowest site and the two weightiest saddles were converged again in a cell eight times as large, in r²SCAN at the lower cutoff and with no new search. The heights of 27 saddles moved by 0.12 eV (root mean square; 9% of the mean barrier), and by up to 0.3, while 1 didn't converge. None of those cells was of lowered density. Some of a site's depth in a hybrid may be a gain of the film's that r²SCAN lacks. The remaining tests were of single hops in such films. At the full cutoff and with opposite finite differences, 12 hops' r²SCAN prefactors moved by 0.08 of a decade (root mean square; 20%), but the harmonic approximation itself wasn't tested. At the same structures, 31 r²SCAN barriers differed in VASP by 0.05 eV (root mean square; 6%). Against the RPA at the same structures, 36 barriers of defects with H were on average 12% lower in r²SCAN, and 7 to 8% in HSE06 and DD-PBE0, while HISS's scattered by 12%. For 24 of bare vacancies, the root mean square difference was 5% in HSE06 and DD-PBE0, 10% in r²SCAN and 14% in HISS.", "lab_check": "For H⁺ in crystalline In₂O₃, HSE06's diffusivity at 450 °C was 6 times the measured one, within our bar of 30 times, but its activation energy was 44% (0.21 eV) too high, which misses our bar of 25%. In amorphous InGaZnO₄, HSE06's diffusivity (a geometric mean of eight cells) was off from four measured ones by a factor of 12 (from the logarithms' root mean square), within the bar of 30, being about 12 times too low at 100 °C and 19 times too high at 400. Its activation energy was 54% (0.44 eV) over the slope through those four, which misses the bar of 25%, and the other methods' were 46 to 68% over. The search was widened after the first comparison, in which HSE06 had a factor of 14 and 61%. The four are from one study, by way of a later paper's figure, of films rich in H whose ratio we took to be 1:1:1, and don't lie on one line: deuterium's slope up to 200 °C is 0.89 eV, and H's from 300 °C is 1.29. In crystalline ZnO, where we set no bar as measured slopes disagree, HSE06's diffusivity at 300 °C was about 85 times two measured ones, which traps may lower. Models of films' anneals and transistors' drift that were built on like calculations have missed their tests against measurements.", "cell": {"name": "cell 6", "atoms": "In24 Ga24 Zn24 O96", "side_Å": 13.84, "film's_density_g/cm³": 4.75, "defects_per_cm³": "4e+20"}, "search": "432 relaxations and 385 tried hops (25 of them in the last stage) gave 335 minima and 327 saddles that were kept. Of those, 7 sites and 16 tops were converged at 540 eV and kept, which in r²SCAN at 300 °C have 100% of the defect's time and 86% of the resistance. The main ones are given.", "lowest_sites": [{"site": "O 159 (Ga2Zn)", "hydrogen": [{"nearest_O_Å": 0.963, "next_O_Å": 2.77, "between_those_O_Å": 2.87, "nearest_O's_metals": "Ga at 1.91 Å (4 O), Ga at 1.94 Å (5 O)", "Bader_charge_e": 0.61}], "film's_change": {"furthest_move": "Zn by 1.19 Å", "move_over_0.5_Å": "1 Zn and 1 O", "bonds_broken": "1 Zn–O"}, "over_the_lowest_eV": {"r²SCAN": 0.0, "HSE06": 0.0, "DD-PBE0": 0.0, "HISS": 0.0, "HSE06, relaxed": 0.0}, "share_of_the_defect's_time_in_r²SCAN": {"100 °C": "98%", "400 °C": "85%"}}, {"site": "O 163 (InZn3)", "hydrogen": [{"nearest_O_Å": 0.966, "next_O_Å": 2.51, "between_those_O_Å": 3.13, "nearest_O's_metals": "Zn at 1.94 Å (4 O), Zn at 1.98 Å (4 O)", "Bader_charge_e": 0.59}], "film's_change": {"furthest_move": "Zn by 0.70 Å", "move_over_0.5_Å": "2 Zn and 2 O", "bonds_broken": "1 In–O and 2 Zn–O", "bonds_made": "2 Zn–O"}, "over_the_lowest_eV": {"r²SCAN": 0.14, "HSE06": 0.11, "DD-PBE0": 0.13, "HISS": 0.2, "HSE06, relaxed": 0.11}, "share_of_the_defect's_time_in_r²SCAN": {"100 °C": "1%", "400 °C": "5%"}}], "lowest_way_across_in_r²SCAN": {"steps": 18, "sites": "O 77 (In3), O 118 (InGaZn), O 110 (Zn3), O 94 (In2GaZn), O 119 (GaZn2), O 166 (InGaZn), O 119 (GaZn2), O 79 (InZn2), O 91 (InGaZn), O 157 (In3), O 114 (In2Ga), O 77 (In3)"}, "limiting_steps": [{"step": "the proton moves to another O", "top": "a saddle", "sites": ["In2Ga", "In3"], "H_moves_Å": 1.46, "film's_change": {"furthest_move": "O by 0.59 Å", "move_over_0.5_Å": "1 O", "bonds_broken": "1 In–O", "bonds_made": "1 In–O"}, "hydrogen": [{"nearest_O_Å": 1.15, "next_O_Å": 1.37, "between_those_O_Å": 2.48, "nearest_O's_metals": "In at 2.14 Å (5 O), In at 2.21 Å (6 O), In at 2.26 Å (5 O)", "Bader_charge_e": 0.61}], "atoms_within_3.5_Å_of_the_moving_H_xyz": "H 0.00 0.00 0.00; O 1.07 0.43 -0.04; O -1.34 -0.08 0.23; In 0.19 1.50 1.75; Ga -1.86 -0.59 -1.45; In 0.48 1.97 -1.51; O -0.57 0.26 -2.50; O -0.62 2.65 0.20; In 3.13 0.12 -0.52; O 0.34 -0.06 3.17; Zn 0.70 -1.04 -2.98; In -2.88 1.49 0.81; O -1.73 -2.41 -1.69", "imaginary_wavenumber_cm⁻¹": 864, "over_the_lowest_site_eV": {"r²SCAN": 1.44, "HSE06": 1.49, "DD-PBE0": 1.58, "HISS": 1.68, "HSE06, relaxed": 1.49}, "prefactor_from_r²SCAN's_lowest_site_THz": {"100 °C": 140.0, "200 °C": 52.0, "300 °C": 28.0, "400 °C": 19.0}, "share_of_the_network's_resistance_in_r²SCAN": {"100 °C": "62%", "400 °C": "23%"}, "sets_the_barrier_in": ["r²SCAN"]}, {"step": "the proton turns on its O", "top": "a saddle", "sites": ["In3"], "H_moves_Å": 0.93, "film's_change": {"furthest_move": "In by 0.88 Å", "move_over_0.5_Å": "1 In", "bonds_broken": "1 In–O", "bonds_made": "1 In–O, 1 Ga–O and 1 Zn–O"}, "hydrogen": [{"nearest_O_Å": 0.991, "next_O_Å": 1.74, "between_those_O_Å": 2.63, "nearest_O's_metals": "In at 2.10 Å (5 O), In at 2.27 Å (6 O), In at 2.29 Å (6 O)", "Bader_charge_e": 0.61}], "atoms_within_3.5_Å_of_the_moving_H_xyz": "H 0.00 0.00 0.00; O 0.67 0.39 0.62; O -0.99 0.20 -1.41; In 0.49 2.32 -0.60; Zn 0.15 -1.04 -2.21; Ga -2.40 -0.55 -0.48; O -2.19 0.00 1.24; In -0.58 1.26 2.30; In 2.70 0.07 0.15; O 2.05 -0.94 -1.75; O -0.89 2.76 0.91; O 1.45 1.90 -2.42; O -2.32 -2.38 -0.77", "imaginary_wavenumber_cm⁻¹": 48, "over_the_lowest_site_eV": {"r²SCAN": 1.24, "HSE06": 1.3, "DD-PBE0": 1.4, "HISS": 1.52, "HSE06, relaxed": 1.3}, "prefactor_from_r²SCAN's_lowest_site_THz": {"100 °C": 1.2, "200 °C": 0.95, "300 °C": 0.83, "400 °C": 0.76}, "share_of_the_network's_resistance_in_r²SCAN": {"100 °C": "14%", "400 °C": "17%"}}, {"step": "the proton moves to another O", "top": "a saddle", "sites": ["In2GaZn", "InZn3"], "H_moves_Å": 3.14, "film's_change": {"furthest_move": "Zn by 0.71 Å", "move_over_0.5_Å": "1 Zn and 1 O", "bonds_broken": "1 Zn–O"}, "hydrogen": [{"nearest_O_Å": 1.197, "next_O_Å": 1.3, "between_those_O_Å": 2.44, "nearest_O's_metals": "Zn at 1.97 Å (4 O), In at 2.20 Å (5 O), Zn at 2.31 Å (4 O), Zn at 2.35 Å (5 O)", "Bader_charge_e": 0.59}], "atoms_within_3.5_Å_of_the_moving_H_xyz": "H 0.00 0.00 0.00; O 0.85 -0.32 -0.78; O -0.77 0.83 0.64; In 1.04 1.83 -0.38; Zn -0.48 -1.11 -2.01; Zn 0.82 -2.35 0.32; O -2.12 0.00 -1.61; O -0.90 -2.46 -0.55; Ga -1.94 1.70 -0.76; O 0.55 -1.85 2.15; In -0.25 1.53 2.59; O 1.54 2.14 1.60; Zn -2.74 -1.46 -0.49; O -0.50 2.91 -1.10; Zn 2.62 -0.08 -2.30", "imaginary_wavenumber_cm⁻¹": 1076, "over_the_lowest_site_eV": {"r²SCAN": 1.59, "HSE06": 1.59, "DD-PBE0": 1.7, "HISS": 1.83, "HSE06, relaxed": 1.6}, "prefactor_from_r²SCAN's_lowest_site_THz": {"100 °C": 330.0, "200 °C": 95.0, "300 °C": 46.0, "400 °C": 28.0}, "share_of_the_network's_resistance_in_r²SCAN": {"100 °C": "2%", "400 °C": "9%"}}, {"step": "the film rearranges about the defect", "top": "a saddle", "sites": ["InZn3"], "H_moves_Å": 1.22, "film's_change": {"furthest_move": "Zn by 1.58 Å", "move_over_0.5_Å": "2 Zn and 1 O", "bonds_broken": "2 Zn–O", "bonds_made": "1 In–O and 2 Zn–O"}, "hydrogen": [{"nearest_O_Å": 1.004, "next_O_Å": 1.64, "between_those_O_Å": 2.62, "nearest_O's_metals": "Zn at 2.01 Å (3 O), Zn at 2.03 Å (5 O), In at 2.14 Å (5 O)", "Bader_charge_e": 0.62}], "atoms_within_3.5_Å_of_the_moving_H_xyz": "H 0.00 0.00 0.00; O 0.46 0.79 -0.41; O -1.11 -1.11 0.48; Zn -1.02 0.81 -1.77; Zn 0.41 -1.57 1.55; Zn -2.45 0.31 0.96; In 0.36 2.71 0.55; Zn 2.17 1.17 -1.45; O -0.62 -0.72 -2.72; O -2.51 1.46 -0.79; O -1.50 2.09 1.58; O 2.19 -1.94 1.08; Zn -0.44 -2.59 -1.94; O 0.09 -0.80 3.24; O 3.47 0.22 -0.02; Zn -2.42 -2.51 0.12", "imaginary_wavenumber_cm⁻¹": 70, "over_the_lowest_site_eV": {"r²SCAN": 1.47, "HSE06": 1.45, "DD-PBE0": 1.54, "HISS": 1.64, "HSE06, relaxed": 1.46}, "prefactor_from_r²SCAN's_lowest_site_THz": {"100 °C": 4.7, "200 °C": 3.5, "300 °C": 2.9, "400 °C": 2.5}, "share_of_the_network's_resistance_in_r²SCAN": {"100 °C": "2%", "400 °C": "6%"}, "sets_the_barrier_in": ["HSE06", "DD-PBE0", "HISS", "HSE06, relaxed"]}], "long-range_barrier_eV": {"r²SCAN": 1.44, "HSE06": 1.45, "DD-PBE0": 1.54, "HISS": 1.64, "HSE06, relaxed": 1.46}, "its_range_across_methods": {"eV": 0.2, "percent_of_their_mean": 13}, "that_barrier_plus_the_lowest_site's_formation_energy_eV": {"r²SCAN": 0.3, "HSE06": 0.49, "DD-PBE0": 1.14, "HISS": 0.88, "HSE06, relaxed": 0.52}, "level_(+1/−1)_between_the_lowest_forms,_with_H⁻_alone_at_−1,_from_the_conduction_edge_eV": {"r²SCAN": 0.68, "HSE06": 0.51, "DD-PBE0": -0.07, "HISS": 0.28, "HSE06, relaxed": 0.48}, "that_level_with_the_lower_of_H⁻_and_a_hydroxyl_beside_two_trapped_electrons_eV": {"r²SCAN": 0.36, "HSE06": 0.14, "DD-PBE0": -0.38, "HISS": 0.0, "HSE06, relaxed": 0.11}, "methods_agree_on_that_one's_sign": false, "diffusivity": {"100 °C": {"log10_of_D_in_cm²/s": {"r²SCAN": -19.5, "HSE06": -20.1, "DD-PBE0": -21.2, "HISS": -22.6, "HSE06, relaxed": -20.2}, "range_in_decades": 3.0, "log10_of_D_at_the_edge": {"r²SCAN": -19.5, "HSE06": -20.1, "DD-PBE0": -31.6, "HISS": -22.9, "HSE06, relaxed": -20.2}, "proton's_over_deuteron's_in_r²SCAN": 3.7}, "200 °C": {"log10_of_D_in_cm²/s": {"r²SCAN": -15.9, "HSE06": -16.3, "DD-PBE0": -17.2, "HISS": -18.1, "HSE06, relaxed": -16.3}, "range_in_decades": 2.3, "log10_of_D_at_the_edge": {"r²SCAN": -15.9, "HSE06": -16.3, "DD-PBE0": -25.2, "HISS": -18.5, "HSE06, relaxed": -16.3}, "proton's_over_deuteron's_in_r²SCAN": 2.5}, "300 °C": {"log10_of_D_in_cm²/s": {"r²SCAN": -13.4, "HSE06": -13.7, "DD-PBE0": -14.5, "HISS": -15.3, "HSE06, relaxed": -13.8}, "range_in_decades": 1.8, "log10_of_D_at_the_edge": {"r²SCAN": -13.4, "HSE06": -13.7, "HSE06, relaxed": -13.8}, "proton's_over_deuteron's_in_r²SCAN": 2.0}, "400 °C": {"log10_of_D_in_cm²/s": {"r²SCAN": -11.7, "HSE06": -12.0, "DD-PBE0": -12.6, "HISS": -13.2, "HSE06, relaxed": -12.0}, "range_in_decades": 1.5, "log10_of_D_at_the_edge": {"r²SCAN": -11.7, "HSE06": -12.0, "DD-PBE0": -18.2, "HISS": -13.5, "HSE06, relaxed": -12.0}, "proton's_over_deuteron's_in_r²SCAN": 1.8}}, "Arrhenius_fit_of_D": {"activation_energy_eV": {"r²SCAN": 1.3, "HSE06": 1.35, "DD-PBE0": 1.44, "HISS": 1.55, "HSE06, relaxed": 1.36}, "log10_of_D0_in_cm²/s": {"r²SCAN": -2.0, "HSE06": -1.9, "DD-PBE0": -1.8, "HISS": -1.6, "HSE06, relaxed": -1.9}}, "notes": ["The defect was undone at 56 minima of charge +1, and the film gained under 0.05 eV at each.", "At 2 of the converged sites and tops the run in relaxed HSE06 failed or moved away, so the HSE06 single point stands in, plus the others' mean change on relaxing."], "run_times": ["rough r²SCAN relaxations of a search, in our DFT code, 48 runs (168 atoms): 58 to 286 s each on 4 vCPUs (AMD EPYC, Intel Xeon).", "rough r²SCAN searches for saddles, from guesses or nudged elastic bands, with their descents, in our DFT code, 120 runs (169 atoms): 1,077 to 5,664 s each on 4 vCPUs (AMD EPYC, Intel Xeon).", "rough r²SCAN searches for saddles, from guesses or nudged elastic bands, with their descents, in our DFT code, 25 runs (169 atoms): 168 to 1,339 s each on 8 vCPUs (AMD EPYC, Intel Xeon).", "rough r²SCAN relaxations of a search, in our DFT code, 14 runs (168 atoms): 34 to 150 s each on 8 vCPUs (AMD EPYC, Intel Xeon).", "r²SCAN relaxation and single point, in our DFT code, 6 runs (169 atoms): 13 to 19 s each on one H200.", "single points in HSE06, DD-PBE0, HISS, with the search for lower states, in our DFT code, 16 runs (169 atoms): 40 to 65 s each on one H200.", "HSE06 relaxation and single point, in our DFT code, 6 runs (169 atoms): 26 to 29 s each on one H200.", "the whole cell's rough r²SCAN force constants, by finite differences, in our DFT code, 16 runs (169 atoms): 142 to 204 s each on one H200.", "r²SCAN saddle search and single point, in our DFT code, 10 runs (169 atoms): 15 to 24 s each on one H200.", "HSE06 saddle search and single point, in our DFT code, 10 runs (169 atoms): 31 to 44 s each on one H200.", "the molecule H₂ in each method, in our DFT code (2 atoms): 55 s on one H200.", "r²SCAN relaxation and single point, in our DFT code (169 atoms): 283 s on 8 vCPUs (AMD EPYC).", "single points in HSE06, DD-PBE0, HISS, with the search for lower states, in our DFT code, 7 runs (169 atoms): 44 to 66 s each on one H100.", "HSE06 relaxation and single point, in our DFT code (169 atoms): 29 s on one H100.", "the whole cell's rough r²SCAN force constants, by finite differences, in our DFT code, 7 runs (169 atoms): 157 to 182 s each on one H100.", "r²SCAN saddle search and single point, in our DFT code, 6 runs (169 atoms): 208 to 555 s each on 8 vCPUs (AMD EPYC, Intel Xeon).", "HSE06 saddle search and single point, in our DFT code, 6 runs (169 atoms): 34 to 38 s each on one H100."]}